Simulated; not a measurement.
{"formula": "K2Re3Se6", "space_group": "C2/c", "property": "refractive index and optical absorption", "method": {"name": "r²SCAN by independent particles, moved to HSE06's gap, without excitons, local fields, phonons or spin–orbit coupling", "program": "dft", "known_error": "In our tests on 54 crystals with direct gaps over 1.2 eV, it missed the refractive index measured below the gap by 3% on average, while Abbe numbers were about a quarter too high, and absorption near the edge was often only half the measured."}, "notes": ["If p, d or f levels of Re form a band edge, spin–orbit coupling mixes them, which can brighten a weak or forbidden transition, though not one that parity forbids, and can shrink the spread between polarisations.", "The onsets share the error of HSE06's gap. In our tests on 150 semiconductors to which it gave 1 to 4 eV, HSE06 missed the measured gap by 0.3 eV on average, and was up to about 1 eV too narrow in ionic ones.", "Coordinates of k are in the reciprocal axes of the conventional cell.", "The remaining notes are on the crystal's structure and ground state.", "The gap in r²SCAN is typically 20 to 30% too narrow, by our tests."], "caution": "Some of these results are doubtful; see the notes after them.", "values": {"refractive_index_at_long_wavelengths": 2.87, "electronic_permittivity": 8.22, "refractive_index_at_589_nm": 3.26, "refractive_index_at_589_nm_by_polarisation": {"perpendicular to the bc plane": 3.19, "along b": 3.27, "along c": 3.32}, "birefringence_at_long_wavelengths": 0.085, "birefringence_at_589_nm": 0.135, "abbe_number": null, "onset_of_direct_absorption_at_1_per_μm_eV": 2.26, "onset_above_band_gap_eV": 0.3, "onset_of_direct_absorption_at_10_per_μm_eV": 2.7, "direct_absorption_at_589_nm_per_μm": 0.39, "efficiency_of_an_ideal_solar_cell_0.5_μm_thick_by_direct_absorption_percent": 16.6}, "structure": {"cell": {"a": 17.308, "b": 10.154, "c": 12.399, "beta": 91.59}, "sites": [["K", "4e", 0, 0.1081, 0.25], ["K", "4e", 0, 0.7192, 0.25], ["K", "8f", 0.1136, 0.2599, 0.0165], ["Re", "8f", 0.1598, 0.344, 0.4743], ["Re", "8f", 0.2085, 0.1779, 0.6245], ["Re", "8f", 0.2097, 0.1102, 0.418], ["Se", "8f", 0.032, 0.4655, 0.4187], ["Se", "8f", 0.0829, 0.1354, 0.5175], ["Se", "8f", 0.1475, 0.0847, 0.8026], ["Se", "8f", 0.1622, 0.4077, 0.6703], ["Se", "8f", 0.1647, 0.2773, 0.2781], ["Se", "8f", 0.243, 0.4564, 0.9328]], "relaxed_in": "r²SCAN", "starting_structure": "a calculated one from the Materials Project"}, "ground_state": {"method": "r²SCAN", "program": "dft", "energy_above_hull_meV_per_atom": 0, "magnetic_order": "none"}, "notes_on_the_results": {"notes": ["Every transition is moved up by 0.54 eV, which makes the least direct gap 1.95 eV, as in HSE06. That is also its band gap.", "The transition across r²SCAN's least direct gap, at the zone-boundary point k = (1, 0, 0), is weak: its Kane energy 2|p|²/m is 0.11 eV, as a mean over polarisations. The first transition at that point whose mean Kane energy is 1 eV or more lies 0.95 eV higher.", "Direct absorption that is under 1 per μm, but can still matter in a thick piece, begins at the least direct gap of 1.95 eV.", "Some polarisation reaches 1 per μm at 2.20 eV, and at 2.41 eV all of them do, a spread of 0.20 eV. The first polarisation lies at 41° from c and the last at 18° from c, 59° apart.", "Up to 9 eV, the mean ε₂, smoothed by 0.1 eV, has peaks of 11 at 3.7 eV and 11 at 5.2 eV.", "Light of 589 nm lies above the direct gap, so the index there is the real part of a complex one, which we haven't tested and which can change fast with the wavelength. The mean index rises by 0.5002 from 656 to 486 nm, for an Abbe number of 4.5, which doesn't count, since the crystal absorbs at or near those wavelengths.", "Sunlight (AM1.5G) offers 15.6 mA/cm² above the band gap of 1.95 eV, of which a film 500 nm thick on a mirror, with no reflection at its front, absorbs 11.0. With only the radiative loss of a perfect absorber with that gap, a film's efficiency would be 16.6%.", "Spin–orbit coupling, which is left out, narrows the least direct gap by 0.07 eV, and may move the onsets by as much."]}, "run_times": {"this_property": ["HSE06 single point with band energies (44 atoms, 6 k-points, bands at 4 k-points): 87 s on 32 vCPUs (Intel Xeon).", "r²SCAN single point with independent-particle optics (44 atoms, 18 k-points, 576 bands, k·p interpolation between the k-points): 3.2 min on 16 vCPUs (Intel Xeon).", "r²SCAN single point with independent-particle optics (44 atoms, 18 k-points, 1 k-point for the optics, 125 empty bands): 43 s on 16 vCPUs (AMD EPYC).", "Together these used 1.8 vCPU-hours."]}}